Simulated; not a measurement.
{"formula": "Ag2Nb3TeSe6", "space_group": "Amm2", "property": "optical response and colour of a metal", "method": {"name": "r²SCAN", "program": "dft", "known_error": "In our tests on 21 metals, its reflectance near 633 nm missed the measured one by 4 percentage points in the median, but by 19 to 28 in copper, TiN and AuAl₂, and in an earlier test by 38 in VN."}, "notes": ["The spectrum is that of independent particles, without local fields or spin–orbit coupling. The free electrons' damping isn't calculated, but taken as 0.1 eV. The transitions between bands are smeared by 0.1 eV, and their lifetimes, which would smooth peaks and dips, are left out.", "A reflectance is a flat surface's at normal incidence, and the colour is that of its mirror reflection in daylight. They and ε are means over polarisations. The film is free-standing and has that mean ε, and the sunlight is AM1.5G. The sphere is far smaller than the wavelength, and a value for a range is a mean over photon energy.", "The lowest plasmon is taken as the first energy at which ε₁ rises through zero with an ε₂ under 2, or under 5 if that zero is sharp. The strongest peak of energy loss can lie far higher."], "structure": {"cell": {"a": 8.651, "b": 10.362, "c": 6.003}, "sites": [["Ag", "4d", 0, 0.1656, 0], ["Nb", "2b", 0.5, 0, 0.0576], ["Nb", "4e", 0.5, 0.1709, 0.5702], ["Te", "2a", 0, 0, 0.3895], ["Se", "4c", 0.3179, 0, 0.3976], ["Se", "8f", 0.3039, 0.1668, 0.9]], "relaxed_in": "r²SCAN", "starting_structure": "a calculated one, made by putting other elements into a structure from the Materials Project or the Crystallography Open Database and relaxing it with the learned potential PET-OMat"}, "values": {"unscreened_plasma_energy_of_free_electrons_eV": 1.78, "least_unscreened_plasma_energy_over_polarisations_eV": 1.23, "polarisation_of_plasmon_and_onset": "along c", "lowest_plasmon_eV": 0.65, "interband_onset_eV": null, "width_of_clear_window_above_plasmon_eV": 0.46, "reflectance_percent": {"450 nm": 39, "550 nm": 38, "633 nm": 38, "650 nm": 39}, "permittivity_at_633_nm": {"ε1": 10, "ε2": 9.7}, "interband_ε2": {"0.5 eV": 1.9, "0.75 eV": 0.34, "1 eV": 0.5, "1.25 eV": 3.5, "1.5 eV": 9.2, "2 eV": 9.6, "3 eV": 11, "5 eV": 11}, "colour_CIELAB": {"L*": 68, "a*": 0, "b*": -1, "C*": 1}, "sunlight_absorbed_by_an_opaque_piece_percent": 62, "daylight_through_a_10_nm_film_percent": 36, "width_of_hyperbolic_range_eV": 0.17, "absorption_of_a_small_sphere_in_water_um2_per_um3": {"400 to 700 nm": 10, "700 to 1350 nm": 2.2}, "mean_interband_ε2_from_800_to_2500_nm": 2.6}, "ground_state": {"method": "r²SCAN", "program": "dft", "energy_above_hull_meV_per_atom": 33, "magnetic_order": "none"}, "notes_on_the_results": {"notes": ["The free electrons' plasma energy is 1.78 eV (1.2 along a, 2.0 along b and 2.0 along c). The plasmon is given for light polarised along c, where the crystal conducts best. With the transitions between bands, the lowest plasmon lies at 0.65 eV, where that polarisation's ε₁ rises through zero and ε₂, with the free electrons' part, is 2.0. By axis, the lowest plasmons are: none under 8 eV (a zero at 0.40 eV is too damped) along a, 0.67 eV along b and 0.65 eV along c.", "Up to 8 eV, the mean ε₂ of the transitions between bands has local peaks of 15 at 1.7 eV and 15 at 4.4 eV. For light polarised along c, the ε₂ of the transitions between bands is already over 1 at 0.3 eV, the lowest energy that is looked at, so no onset is given. But it falls under 1 higher up. Counting only energies below 5 eV, it stays there longest from 0.56 eV, and that stretch ends at 1.10 eV. It stays under 1 from the plasmon up to 1.10 eV, which is a clear window of 0.46 eV.", "At 633 nm, depending on the polarisation, it reflects 40% along a, 36% along b and 36% along c, a contrast of 4 points.", "Between 0.5 and 5 eV, a small sphere of it in water absorbs with its most prominent peak at 0.60 eV, where its cross-section for each volume is 16 μm² per μm³ and ε is −3.9 + 2.5i for the polarisation that absorbs most. By 5 eV that cross-section has risen further, to 42. The sphere's plasmon needs ε₁ near −3.5 and a small ε₂.", "From 0.45 eV to 0.62 eV the crystal is hyperbolic: ε₁ is negative for one polarisation and positive for another, and in both larger in size than ε₂. The loss matters least at 0.52 eV, where ε is 7.4 + 1.5i along a, −11 + 4.7i along b and −8.9 + 4.3i along c. Its lower end is set by the positive ε₁, and just beyond it ε is 2.9 + 3.0i along a. Its upper end is set by the negative ε₁, and just beyond it ε is −2.0 + 2.1i along b.", "The remaining notes are on the crystal's structure and ground state.", "The ground state's Fermi level lies about 0.5 eV below a gap of about 0.4 eV, with 1 hole between them for every 12 atoms."]}, "run_times": {"this_property": ["r²SCAN single point with independent-particle optics (12 atoms, 240 k-points, 120-point k-mesh for the optics, 186 bands, k·p interpolation between the k-points): 2.7 min on 4 vCPUs (AMD EPYC)."]}}